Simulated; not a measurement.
{"formula": "SmCuCd", "space_group": "P-62m", "property": "Bader charges", "method": {"name": "r²SCAN, with Bader's analysis of the density", "program": "our DFT code", "known_error": "In our tests on ten compounds of lanthanides with 4f in the core, our DFT code's charge on the lanthanide was 0.03 to 0.08 e higher than VASP's, and no other element's differed by more."}, "notes": ["Sites are numbered by element in the order of the structure's list, and are given only where an element's atoms differ by 0.05 e or more.", "A Bader charge is not an oxidation state: in a salt it's usually smaller, and in an alloy it also counts how the atoms share the space.", "Our own script averages the atoms' charges, and gives any maximum of the density on a bond between two like atoms of a non-metal or metalloid to those atoms.", "Electrons between the atoms, as in an electride, count as an atom's unless the density has a maximum there.", "The remaining notes are on the crystal's structure and ground state.", "Sm is calculated as trivalent, with its 4f electrons held in the core, so their moment and levels are left out. Its PAW file is pslibrary's, regenerated with an added f projector that was set by agreement with VASP."], "structure": {"cell": {"a": 7.475, "c": 3.995}, "sites": [["Sm", "3f", 0.4137, 0, 0], ["Cu", "1a", 0, 0, 0], ["Cu", "2d", "1/3", "2/3", 0.5], ["Cd", "3g", 0.7543, 0, 0.5]], "relaxed_in": "r²SCAN", "starting_structure": "a calculated one from the Materials Project"}, "values": {"mean_charges_e": {"Sm": 1.42, "Cu": -0.91, "Cd": -0.51}, "charges_of_unlike_sites_e": {"Cu1": -0.58, "Cu2": -1.07}, "mean_basin_volumes_Å3": {"Sm": 20.2, "Cu": 20.3, "Cd": 23.8}}, "ground_state": {"method": "r²SCAN", "program": "our DFT code", "energy_above_hull_meV_per_atom": 1, "magnetic_order_without_4f_moments": "none"}, "run_times": {"this_property": ["Our DFT code, r²SCAN single point with Bader charges (9 atoms, 637 k-points): 70 s on 4 vCPUs (AMD EPYC)."]}}